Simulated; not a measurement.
{"series": "Responses to fields and strains: AlN with 4 Ca on cation sites and 4 X on cation sites, in a cell of 48 formula units, as a film at +2% strain", "what_changes": "the element X", "about": "These values are gathered from the members' own records, and the series may have further members that aren't given here. A pair of members is compared in the methods that have both. The methods disagree on it if two put it in opposite orders, each by more than any stated margin, and it's otherwise too close to tell if one is within that margin. Signs are counted likewise. A percentage is null where the mean size is within the margin. Agreement between methods doesn't show that they're right.", "quantities": [{"quantity": "the wurtzite phase's static permittivity along c", "methods_and_checks": ["DFT, for one domain at 0 K, from structures that the learned potential PET-MAD proposed. Each functional has its own relaxations. Against measurements, the static permittivity of stress-free cells in r²SCAN+rVV10 had errors of −35 to +15% (9 values) in AlN and its alloys."], "members": [{"member": "Ti", "r²SCAN+rVV10": 11.89, "r²SCAN": 11.92, "PBEsol": 12.9, "LDA": 12.61}, {"member": "Zr", "r²SCAN+rVV10": 11.97, "r²SCAN": 11.98, "PBEsol": 12.97, "LDA": 12.69}, {"member": "Hf", "r²SCAN+rVV10": 11.61, "r²SCAN": 11.62, "PBEsol": 12.57, "LDA": 12.3}, {"member": "Si", "r²SCAN+rVV10": 10.3, "r²SCAN": 10.33, "PBEsol": 11.07, "LDA": 10.8}], "agreement": {"margin": 0.05, "all methods": {"on_each_member's_sign": {"agree": 4, "disagree": 0}, "on_each_pair's_order": {"agree": 6, "disagree": 0}}, "r²SCAN against r²SCAN+rVV10": {"on_each_member's_sign": {"agree": 4, "disagree": 0}, "on_each_pair's_order": {"agree": 6, "disagree": 0}, "mean_difference": 0.02, "mean_absolute_difference_as_percent_of_the_mean_size": 0.2, "mean_absolute_difference_in_changes_between_members_as_percent_of_their_mean_size": 1.5}, "PBEsol against r²SCAN+rVV10": {"on_each_member's_sign": {"agree": 4, "disagree": 0}, "on_each_pair's_order": {"agree": 6, "disagree": 0}, "mean_difference": 0.935, "mean_absolute_difference_as_percent_of_the_mean_size": 8.2, "mean_absolute_difference_in_changes_between_members_as_percent_of_their_mean_size": 14.4}, "LDA against r²SCAN+rVV10": {"on_each_member's_sign": {"agree": 4, "disagree": 0}, "on_each_pair's_order": {"agree": 6, "disagree": 0}, "mean_difference": 0.657, "mean_absolute_difference_as_percent_of_the_mean_size": 5.7, "mean_absolute_difference_in_changes_between_members_as_percent_of_their_mean_size": 13.0}}}, {"quantity": "the wurtzite phase's e33, in C/m²", "methods_and_checks": ["DFT, for one domain at 0 K, from structures that the learned potential PET-MAD proposed. Each functional has its own relaxations. Against measurements, the constants e of stress-free cells in r²SCAN+rVV10 had errors of −13 to +24% (14 values) in AlN and its alloys."], "members": [{"member": "Ti", "r²SCAN+rVV10": 2.18, "r²SCAN": 2.11, "PBEsol": 2.34, "LDA": 2.43}, {"member": "Zr", "r²SCAN+rVV10": 2.23, "r²SCAN": 2.16, "PBEsol": 2.4, "LDA": 2.5}, {"member": "Hf", "r²SCAN+rVV10": 2.24, "r²SCAN": 2.17, "PBEsol": 2.39, "LDA": 2.49}, {"member": "Si", "r²SCAN+rVV10": 1.91, "r²SCAN": 1.86, "PBEsol": 2.01, "LDA": 2.08}], "agreement": {"margin": 0.015, "all methods": {"on_each_member's_sign": {"agree": 4, "disagree": 0}, "on_each_pair's_order": {"agree": 5, "disagree": 0, "too_close_to_tell": 1}}, "r²SCAN against r²SCAN+rVV10": {"on_each_member's_sign": {"agree": 4, "disagree": 0}, "on_each_pair's_order": {"agree": 5, "disagree": 0, "too_close_to_tell": 1}, "mean_difference": -0.065, "mean_absolute_difference_as_percent_of_the_mean_size": 3.0, "mean_absolute_difference_in_changes_between_members_as_percent_of_their_mean_size": 5.8}, "PBEsol against r²SCAN+rVV10": {"on_each_member's_sign": {"agree": 4, "disagree": 0}, "on_each_pair's_order": {"agree": 5, "disagree": 0, "too_close_to_tell": 1}, "mean_difference": 0.145, "mean_absolute_difference_as_percent_of_the_mean_size": 6.8, "mean_absolute_difference_in_changes_between_members_as_percent_of_their_mean_size": 21.2}, "LDA against r²SCAN+rVV10": {"on_each_member's_sign": {"agree": 4, "disagree": 0}, "on_each_pair's_order": {"agree": 5, "disagree": 0, "too_close_to_tell": 1}, "mean_difference": 0.235, "mean_absolute_difference_as_percent_of_the_mean_size": 11.0, "mean_absolute_difference_in_changes_between_members_as_percent_of_their_mean_size": 28.8}}}, {"quantity": "the wurtzite phase's d33 with its plane clamped, in pm/V", "methods_and_checks": ["DFT, for one domain at 0 K, from structures that the learned potential PET-MAD proposed. Each functional has its own relaxations. Against measurements, the constants d of stress-free cells in r²SCAN+rVV10 had errors of −22 to +28% (9 values) in AlN and its alloys."], "members": [{"member": "Ti", "r²SCAN+rVV10": 8.79, "r²SCAN": 8.48, "PBEsol": 10.57, "LDA": 10.65}, {"member": "Zr", "r²SCAN+rVV10": 9.16, "r²SCAN": 8.84, "PBEsol": 11.05, "LDA": 11.11}, {"member": "Hf", "r²SCAN+rVV10": 9.2, "r²SCAN": 8.89, "PBEsol": 11.02, "LDA": 11.08}, {"member": "Si", "r²SCAN+rVV10": 6.69, "r²SCAN": 6.54, "PBEsol": 7.75, "LDA": 7.69}], "agreement": {"margin": 0.05, "all methods": {"on_each_member's_sign": {"agree": 4, "disagree": 0}, "on_each_pair's_order": {"agree": 5, "disagree": 0, "too_close_to_tell": 1}}, "r²SCAN against r²SCAN+rVV10": {"on_each_member's_sign": {"agree": 4, "disagree": 0}, "on_each_pair's_order": {"agree": 5, "disagree": 0, "too_close_to_tell": 1}, "mean_difference": -0.272, "mean_absolute_difference_as_percent_of_the_mean_size": 3.2, "mean_absolute_difference_in_changes_between_members_as_percent_of_their_mean_size": 6.5}, "PBEsol against r²SCAN+rVV10": {"on_each_member's_sign": {"agree": 4, "disagree": 0}, "on_each_pair's_order": {"agree": 5, "disagree": 0, "too_close_to_tell": 1}, "mean_difference": 1.64, "mean_absolute_difference_as_percent_of_the_mean_size": 19.4, "mean_absolute_difference_in_changes_between_members_as_percent_of_their_mean_size": 32.0}, "LDA against r²SCAN+rVV10": {"on_each_member's_sign": {"agree": 4, "disagree": 0}, "on_each_pair's_order": {"agree": 5, "disagree": 0, "too_close_to_tell": 1}, "mean_difference": 1.67, "mean_absolute_difference_as_percent_of_the_mean_size": 19.8, "mean_absolute_difference_in_changes_between_members_as_percent_of_their_mean_size": 36.3}}}, {"quantity": "the wurtzite phase's thickness coupling kt², in %", "methods_and_checks": ["DFT, for one domain at 0 K, from structures that the learned potential PET-MAD proposed. Each functional has its own relaxations. Against measurements, the coupling of stress-free cells in r²SCAN+rVV10 had errors of −4 to +94% (7 values) in AlN and its alloys."], "members": [{"member": "Ti", "r²SCAN+rVV10": 15.4, "r²SCAN": 14.5, "PBEsol": 17.8, "LDA": 18.8}, {"member": "Zr", "r²SCAN+rVV10": 16.1, "r²SCAN": 15.3, "PBEsol": 18.7, "LDA": 19.8}, {"member": "Hf", "r²SCAN+rVV10": 16.7, "r²SCAN": 15.8, "PBEsol": 19.1, "LDA": 20.2}, {"member": "Si", "r²SCAN+rVV10": 12.3, "r²SCAN": 11.8, "PBEsol": 13.7, "LDA": 14.4}], "agreement": {"margin": 0.15, "all methods": {"on_each_member's_sign": {"agree": 4, "disagree": 0}, "on_each_pair's_order": {"agree": 6, "disagree": 0}}, "r²SCAN against r²SCAN+rVV10": {"on_each_member's_sign": {"agree": 4, "disagree": 0}, "on_each_pair's_order": {"agree": 6, "disagree": 0}, "mean_difference": -0.775, "mean_absolute_difference_as_percent_of_the_mean_size": 5.1, "mean_absolute_difference_in_changes_between_members_as_percent_of_their_mean_size": 9.4}, "PBEsol against r²SCAN+rVV10": {"on_each_member's_sign": {"agree": 4, "disagree": 0}, "on_each_pair's_order": {"agree": 6, "disagree": 0}, "mean_difference": 2.2, "mean_absolute_difference_as_percent_of_the_mean_size": 14.5, "mean_absolute_difference_in_changes_between_members_as_percent_of_their_mean_size": 25.9}, "LDA against r²SCAN+rVV10": {"on_each_member's_sign": {"agree": 4, "disagree": 0}, "on_each_pair's_order": {"agree": 6, "disagree": 0}, "mean_difference": 3.17, "mean_absolute_difference_as_percent_of_the_mean_size": 21.0, "mean_absolute_difference_in_changes_between_members_as_percent_of_their_mean_size": 35.3}}}, {"quantity": "the wurtzite phase's C33, in GPa", "methods_and_checks": ["DFT, for one domain at 0 K, from structures that the learned potential PET-MAD proposed. Each functional has its own relaxations. Against measurements, the stiffness of stress-free cells in r²SCAN+rVV10 had errors of −16 to +14% (19 values) in AlN and its alloys."], "members": [{"member": "Ti", "r²SCAN+rVV10": 248.0, "r²SCAN": 249.0, "PBEsol": 221.0, "LDA": 229.0}, {"member": "Zr", "r²SCAN+rVV10": 243.0, "r²SCAN": 244.0, "PBEsol": 217.0, "LDA": 225.0}, {"member": "Hf", "r²SCAN+rVV10": 243.0, "r²SCAN": 244.0, "PBEsol": 217.0, "LDA": 225.0}, {"member": "Si", "r²SCAN+rVV10": 285.0, "r²SCAN": 285.0, "PBEsol": 260.0, "LDA": 271.0}], "agreement": {"margin": 1.5, "all methods": {"on_each_member's_sign": {"agree": 4, "disagree": 0}, "on_each_pair's_order": {"agree": 5, "disagree": 0, "too_close_to_tell": 1}}, "r²SCAN against r²SCAN+rVV10": {"on_each_member's_sign": {"agree": 4, "disagree": 0}, "on_each_pair's_order": {"agree": 5, "disagree": 0, "too_close_to_tell": 1}, "mean_difference": 0.75, "mean_absolute_difference_as_percent_of_the_mean_size": 0.3, "mean_absolute_difference_in_changes_between_members_as_percent_of_their_mean_size": 2.3}, "PBEsol against r²SCAN+rVV10": {"on_each_member's_sign": {"agree": 4, "disagree": 0}, "on_each_pair's_order": {"agree": 5, "disagree": 0, "too_close_to_tell": 1}, "mean_difference": -26.0, "mean_absolute_difference_as_percent_of_the_mean_size": 10.2, "mean_absolute_difference_in_changes_between_members_as_percent_of_their_mean_size": 4.6}, "LDA against r²SCAN+rVV10": {"on_each_member's_sign": {"agree": 4, "disagree": 0}, "on_each_pair's_order": {"agree": 5, "disagree": 0, "too_close_to_tell": 1}, "mean_difference": -17.2, "mean_absolute_difference_as_percent_of_the_mean_size": 6.8, "mean_absolute_difference_in_changes_between_members_as_percent_of_their_mean_size": 11.5}}}]}